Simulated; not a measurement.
{"formula": "Cd3Tl2Sb3", "space_group": "C2/m", "property": "phonon spectrum", "method": {"name": "harmonic phonons by finite displacements in r²SCAN+rVV10", "program": "The DFT code for the forces and phonopy 4.13 for the interpolation, with our own scripts for the force constants and sums", "known_error": "In our tests of r²SCAN on insulators without moments, the highest optical frequency at Γ, without any longitudinal shift, was typically 1.3% from the measured one (91 crystals) and the entropy at 298 K 1.2% (62), with nine in ten within about 6 and 4%, but one soft polar mode was 30% too low."}, "notes": ["The force constants are from frozen waves at 6 distinct wavevectors, on a superlattice that is at least 9 Å across.", "The LO–TO splitting is from Born charges and ε∞ found by perturbation theory with r²SCAN.", "On a superlattice under 10 Å across the displacements may be off by 5% or more, since it has few of the long waves on which they rest.", "The sums over the modes are given whether or not the crystal survives to each temperature, and leave out anharmonicity and thermal expansion.", "An instability between the calculated wavevectors could be missed, as could a weak one to a uniform strain.", "The Debye temperature is that of a Debye spectrum with the same mean frequency, and can lie far from the usual one, which rests on the sound waves.", "The dispersion's lines are in the reciprocal axes of the conventional cell, and run from Γ up to the wave that doubles the primitive cell. A point with * is interpolated, which is least sure for the lowest branches, and can make a real mode imaginary. At ζ = 0 the longitudinal modes have their shift for that direction. On a superlattice under 10 Å across, a low mode with * can be off by half or more, as one was in our test of HfVGe.", "Wavevectors q are in the reciprocal axes of the conventional cell.", "The vibrations are calculated without spin–orbit coupling, which can shift them with such heavy atoms.", "The remaining notes are on the crystal's structure and ground state.", "The ground state's band edges weren't searched for again with spin–orbit coupling, so its gap with that may be too wide. The ground state's two gaps alone don't show whether spin–orbit coupling has inverted the bands.", "With spin–orbit coupling a gap in r²SCAN+rVV10 is usually too narrow, unless the bands are inverted, so it needn't be nearer the real one than the gap without."], "caution": "The crystal's structure or ground state is in some doubt; see the notes after the results.", "values": {"has_imaginary_modes": false, "highest_frequency_cm-1": 166, "optical_frequencies_at_gamma_cm-1": [23, 25, 27, 27, 30, 31, 33, 35, 35, 37, 39, 39, 40, 44, 46, 49, 50, 52, 55, 57, 57, 58, 61, 75, 84, 86, 90, 99, 109, 112, 112, 116, 124, 127, 133, 134, 141, 144, 145, 145, 150, 150, 151, 154, 165], "frequencies_at_zone_boundary_cm-1": {"q = (0, 0, 1/2)": [12, 16, 20, 23, 23, 30, 31, 32, 32, 33, 35, 36, 40, 41, 43, 43, 45, 46, 47, 48, 52, 54, 56, 57, 60, 62, 63, 81, 82, 101, 102, 107, 108, 116, 117, 125, 126, 130, 140, 143, 144, 146, 146, 149, 151, 153, 154, 165], "q = (1, 0, 0)": [16, 17, 22, 25, 26, 27, 30, 30, 33, 34, 36, 37, 37, 42, 45, 45, 46, 48, 51, 56, 56, 56, 57, 60, 61, 66, 67, 72, 82, 94, 104, 107, 113, 117, 120, 126, 127, 133, 138, 138, 144, 144, 145, 151, 152, 153, 153, 166], "q = (1, 0, 1/2)": [18, 18, 19, 24, 26, 27, 31, 31, 33, 33, 34, 34, 39, 43, 43, 44, 44, 48, 51, 55, 57, 58, 59, 60, 60, 63, 64, 82, 85, 94, 95, 105, 114, 119, 123, 126, 126, 137, 138, 141, 144, 146, 146, 148, 149, 151, 153, 166], "q = (1/2, 1/2, 1/2)": [20, 22, 22, 26, 28, 29, 32, 34, 36, 38, 40, 40, 40, 42, 44, 46, 47, 52, 52, 52, 54, 54, 56, 57, 61, 89, 94, 97, 98, 102, 102, 111, 115, 117, 121, 130, 130, 132, 135, 135, 136, 143, 144, 147, 148, 149, 151, 166], "q = (1/2, 1/2, 0)": [21, 22, 25, 26, 30, 30, 32, 34, 35, 36, 39, 41, 41, 44, 44, 44, 47, 50, 51, 51, 53, 55, 57, 58, 62, 90, 91, 98, 100, 101, 104, 110, 113, 117, 120, 129, 131, 133, 135, 135, 136, 144, 144, 147, 147, 149, 151, 166]}, "dispersion_cm-1": {"(ζ, 0, 0)": {"ζ = 0": [0, 0, 0, 23, 25, 27, 27, 30, 31, 33, 35, 35, 37, 39, 40, 40, 46, 47, 50, 52, 52, 55, 57, 58, 58, 61, 76, 85, 86, 92, 99, 112, 112, 116, 116, 124, 127, 133, 134, 144, 144, 145, 145, 150, 151, 153, 154, 165], "ζ = 1/2*": [11, 15, 19, 23, 25, 28, 28, 30, 33, 33, 34, 36, 37, 38, 43, 43, 45, 45, 49, 52, 56, 57, 58, 59, 60, 62, 73, 79, 85, 91, 102, 109, 114, 115, 119, 125, 127, 133, 136, 141, 145, 145, 145, 151, 151, 153, 154, 165], "ζ = 1": [16, 17, 22, 25, 26, 27, 30, 30, 33, 34, 36, 37, 37, 42, 45, 45, 46, 48, 51, 56, 56, 56, 57, 60, 61, 66, 67, 72, 82, 94, 104, 107, 113, 117, 120, 126, 127, 133, 138, 138, 144, 144, 145, 151, 152, 153, 153, 166]}, "(0, ζ, 0)": {"ζ = 0": [0, 0, 0, 23, 27, 27, 29, 30, 31, 33, 35, 37, 37, 39, 39, 40, 44, 46, 49, 50, 55, 57, 57, 58, 58, 61, 75, 84, 86, 90, 99, 109, 112, 112, 116, 127, 133, 134, 134, 141, 144, 145, 150, 150, 150, 154, 155, 165], "ζ = 1/2*": [20, 23, 24, 27, 28, 30, 31, 34, 36, 37, 39, 40, 42, 43, 44, 44, 48, 50, 51, 52, 53, 54, 57, 57, 62, 88, 92, 99, 100, 102, 103, 111, 114, 114, 121, 129, 131, 133, 135, 135, 135, 143, 145, 147, 147, 149, 152, 166], "ζ = 1": [16, 17, 22, 25, 26, 27, 30, 30, 33, 34, 36, 37, 37, 42, 45, 45, 46, 48, 51, 56, 56, 56, 57, 60, 61, 66, 67, 72, 82, 94, 104, 107, 113, 117, 120, 126, 127, 133, 138, 138, 144, 144, 145, 151, 152, 153, 153, 166]}, "(0, 0, ζ)": {"ζ = 0": [0, 0, 0, 23, 25, 27, 27, 30, 31, 33, 35, 35, 37, 39, 40, 42, 46, 49, 50, 50, 52, 55, 57, 57, 58, 61, 75, 85, 86, 90, 99, 109, 112, 114, 116, 124, 127, 133, 138, 144, 145, 145, 146, 150, 151, 153, 154, 165], "ζ = 1/4*": [8, 11, 20, 23, 24, 24, 29, 31, 32, 33, 34, 36, 37, 40, 41, 44, 45, 48, 48, 49, 53, 54, 57, 57, 59, 61, 69, 81, 84, 96, 101, 107, 111, 115, 116, 124, 126, 132, 139, 143, 144, 146, 146, 149, 151, 153, 154, 165], "ζ = 1/2": [12, 16, 20, 23, 23, 30, 31, 32, 32, 33, 35, 36, 40, 41, 43, 43, 45, 46, 47, 48, 52, 54, 56, 57, 60, 62, 63, 81, 82, 101, 102, 107, 108, 116, 117, 125, 126, 130, 140, 143, 144, 146, 146, 149, 151, 153, 154, 165]}}, "density_of_states": {"bin_width_cm-1": 10, "percent_of_modes": [0, 2, 10, 12, 13, 13, 3, 2, 3, 4, 4, 6, 5, 6, 11, 4, 2]}, "mean_frequency_cm-1": 80, "mean_frequency_by_element_cm-1": {"Cd": 85, "Tl": 40, "Sb": 103}, "debye_temperature_of_the_mean_frequency_K": 154, "widest_gap_cm-1": 10, "branch_groups": [{"branches": 47, "range_cm-1": [0, 155], "kinetic_energy_percent": {"Cd": 38, "Sb": 36, "Tl": 26}}, {"branches": 1, "range_cm-1": [165, 166], "kinetic_energy_percent": {"Sb": 95}}], "zero_point_energy_meV_per_atom": 15.0, "vibrational_free_energy_meV_per_atom": {"50 K": 12, "100 K": 1, "200 K": -37, "298 K": -87, "600 K": -285, "1000 K": -607}, "vibrational_entropy_J_per_K_mol_atoms": {"50 K": 14.4, "100 K": 27.8, "200 K": 43.8, "298 K": 53.5, "600 K": 70.8, "1000 K": 83.5}, "isochoric_heat_capacity_J_per_K_mol_atoms": {"50 K": 16.2, "100 K": 21.8, "200 K": 24.1, "298 K": 24.5, "600 K": 24.8, "1000 K": 24.9}, "isochoric_specific_heat_at_298_K_J_per_g_K": 0.177, "mean_on_site_force_constant_N_per_m": {"Cd": 61, "Tl": 22, "Sb": 90}, "rms_displacement_along_one_axis_at_298_K_Å": {"Cd": 0.162, "Tl": 0.191, "Sb": 0.137}, "rms_displacement_along_one_axis_at_0_K_Å": {"Cd": 0.05, "Tl": 0.049, "Sb": 0.043}, "rms_displacement_by_axis_at_298_K_Å": {"Cd": {"a": 0.173, "b": 0.154, "c": 0.156}, "Tl": {"a": 0.2, "b": 0.186, "c": 0.197}, "Sb": {"a": 0.134, "b": 0.134, "c": 0.138}}}, "structure": {"cell": {"a": 17.326, "b": 4.898, "c": 11.945, "beta": 112.95}, "sites": [["Cd", "4i", 0.0542, 0, 0.2746], ["Cd", "4i", 0.366, 0, 0.3383], ["Cd", "4i", 0.3948, 0, 0.9283], ["Tl", "4i", 0.1791, 0, 0.891], ["Tl", "4i", 0.3111, 0, 0.6077], ["Sb", "4i", 0.0876, 0, 0.5299], ["Sb", "4i", 0.19, 0, 0.1862], ["Sb", "4i", 0.4661, 0, 0.186]], "relaxed_in": "r²SCAN+rVV10", "starting_structure": "a calculated one from the Materials Project"}, "ground_state": {"method": "r²SCAN+rVV10", "program": "dft", "energy_above_hull_meV_per_atom": 0, "magnetic_order": "none"}, "notes_on_the_results": {"notes": ["The optical frequencies at Γ are without the shift of the longitudinal modes, which takes none above the highest.", "The zone's boundary is listed only where a wave doubles the cell. The softest mode there has 41% of its kinetic energy on Tl, 34% on Sb and 25% on Cd, and moves the atoms mostly along a. Tl moves furthest.", "The remaining notes are on the crystal's structure and ground state.", "In r²SCAN+rVV10, a gap as narrow as this crystal's is often half the real one, or less."]}, "run_times": {"this_property": ["r²SCAN+rVV10 single point, 129 runs: from 28 s (16 atoms, 160 k-points) to 9.1 min (32 atoms, 80 k-points) on 16 vCPUs, summing to 5.8 h.", "r²SCAN DFPT permittivity and Born charges with their ground state (16 atoms, 108 k-points, 300-point k-mesh for the density and further k-points of its own for the field's response): 5.8 min on 16 vCPUs (AMD EPYC).", "phonopy, phonon spectrum and thermal properties from given force constants (16 atoms): 4 s on 4 vCPUs (AMD EPYC).", "phonopy, phonon density of states from given force constants (16 atoms): 2 s on 4 vCPUs (AMD EPYC).", "phonopy, phonon dispersion from given force constants (16 atoms): 1 s on 4 vCPUs (AMD EPYC).", "Together these used 95 vCPU-hours."]}}